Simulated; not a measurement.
{"formula": "InS", "space_group": "P6_3/mmc", "property": "phonon spectrum", "method": {"name": "harmonic phonons by finite displacements in r²SCAN+rVV10", "program": "The DFT code for the forces and phonopy 4.13 for the interpolation, with our own scripts for the force constants and sums", "known_error": "In our tests of r²SCAN on insulators without moments, the highest optical frequency at Γ, without any longitudinal shift, was typically 1.3% from the measured one (91 crystals) and the entropy at 298 K 1.2% (62), with nine in ten within about 6 and 4%, but one soft polar mode was 30% too low."}, "notes": ["The force constants are from frozen waves at 8 distinct wavevectors, on a superlattice that is at least 15 Å across.", "The LO–TO splitting is from Born charges and ε∞ found by perturbation theory with r²SCAN.", "The optical frequencies at Γ are without the shift of the longitudinal modes.", "The sums over the modes are given whether or not the crystal survives to each temperature, and leave out anharmonicity and thermal expansion.", "An instability between the calculated wavevectors could be missed, as could a weak one to a uniform strain.", "The Debye temperature is that of a Debye spectrum with the same mean frequency, and can lie far from the usual one, which rests on the sound waves.", "The dispersion's lines are in the reciprocal axes of the conventional cell, and run from Γ up to the wave that doubles the primitive cell. A point with * is interpolated, which is least sure for the lowest branches, and can make a real mode imaginary. At ζ = 0 the longitudinal modes have their shift for that direction.", "The remaining notes are on the crystal's structure and ground state.", "The gap in r²SCAN+rVV10 is typically 20 to 30% too narrow, by our tests."], "values": {"has_imaginary_modes": false, "highest_frequency_cm-1": 324, "optical_frequencies_at_gamma_cm-1": [21, 21, 39, 44, 44, 48, 48, 137, 144, 255, 255, 256, 256, 257, 257, 258, 258, 265, 289, 292, 296], "highest_longitudinal_frequency_at_gamma_cm-1": 316, "frequencies_at_zone_boundary_cm-1": {"A": [14, 14, 14, 14, 27, 27, 46, 46, 46, 46, 141, 141, 255, 255, 255, 255, 258, 258, 258, 258, 286, 286, 295, 295], "M": [52, 55, 58, 61, 75, 77, 79, 84, 118, 121, 153, 156, 262, 265, 265, 266, 267, 269, 270, 272, 299, 302, 322, 324], "L": [53, 53, 60, 60, 76, 76, 82, 82, 119, 119, 154, 154, 263, 263, 265, 265, 270, 270, 270, 270, 300, 300, 323, 323]}, "dispersion_cm-1": {"(ζ, 0, 0)": {"ζ = 0": [0, 0, 0, 21, 21, 39, 44, 44, 48, 48, 137, 144, 255, 255, 256, 256, 257, 259, 259, 265, 289, 292, 296, 316], "ζ = 1/8*": [20, 26, 33, 37, 50, 52, 55, 55, 68, 70, 136, 142, 249, 253, 256, 259, 259, 261, 278, 278, 290, 292, 297, 318], "ζ = 1/4": [41, 43, 47, 51, 65, 67, 75, 81, 94, 98, 142, 143, 247, 251, 261, 262, 264, 265, 273, 281, 295, 303, 314, 321], "ζ = 3/8*": [48, 53, 57, 60, 73, 75, 78, 86, 111, 115, 149, 153, 255, 260, 264, 265, 267, 268, 269, 274, 300, 303, 322, 324], "ζ = 1/2": [52, 55, 58, 61, 75, 77, 79, 84, 118, 121, 153, 156, 262, 265, 265, 266, 267, 269, 270, 272, 299, 302, 322, 324]}, "(ζ, ζ, 0)": {"ζ = 0": [0, 0, 0, 21, 21, 39, 44, 44, 48, 48, 137, 144, 255, 255, 256, 256, 257, 259, 259, 265, 289, 292, 296, 316], "ζ = 1/6*": [42, 44, 62, 65, 74, 77, 78, 80, 97, 101, 143, 144, 248, 250, 265, 266, 270, 270, 276, 281, 296, 302, 314, 318], "ζ = 1/4": [49, 53, 67, 73, 86, 88, 95, 95, 111, 114, 148, 151, 257, 257, 262, 267, 278, 280, 286, 290, 297, 302, 315, 316], "ζ = 1/3*": [54, 54, 69, 69, 92, 95, 103, 104, 115, 115, 152, 152, 260, 260, 262, 262, 283, 283, 295, 297, 301, 302, 312, 312], "ζ = 1/2": [52, 55, 58, 61, 75, 77, 79, 84, 118, 121, 153, 156, 262, 265, 265, 266, 267, 269, 270, 272, 299, 302, 322, 324]}, "(0, 0, ζ)": {"ζ = 0": [0, 0, 0, 21, 21, 39, 44, 44, 48, 48, 137, 144, 255, 255, 256, 256, 257, 257, 259, 259, 283, 289, 292, 296], "ζ = 1/8*": [4, 4, 7, 21, 21, 38, 44, 44, 48, 48, 137, 144, 255, 255, 256, 256, 257, 257, 258, 258, 283, 289, 292, 296], "ζ = 1/4*": [8, 8, 14, 19, 19, 35, 45, 45, 47, 47, 138, 143, 255, 255, 256, 256, 257, 257, 258, 258, 284, 288, 293, 296], "ζ = 3/8*": [11, 11, 17, 17, 21, 32, 45, 45, 47, 47, 139, 142, 255, 255, 256, 256, 258, 258, 258, 258, 285, 287, 294, 296], "ζ = 1/2": [14, 14, 14, 14, 27, 27, 46, 46, 46, 46, 141, 141, 255, 255, 255, 255, 258, 258, 258, 258, 286, 286, 295, 295]}}, "density_of_states": {"bin_width_cm-1": 20, "percent_of_modes": [0, 3, 11, 12, 10, 6, 1, 8, 0, 0, 0, 0, 8, 22, 9, 9, 3]}, "mean_frequency_cm-1": 183, "mean_frequency_by_element_cm-1": {"In": 119, "S": 247}, "debye_temperature_of_the_mean_frequency_K": 351, "widest_gap_cm-1": 90, "branch_groups": [{"branches": 10, "range_cm-1": [0, 121], "kinetic_energy_percent": {"In": 83, "S": 17}}, {"branches": 2, "range_cm-1": [136, 156], "kinetic_energy_percent": {"In": 76, "S": 24}}, {"branches": 12, "range_cm-1": [246, 324], "kinetic_energy_percent": {"S": 82, "In": 18}}], "zero_point_energy_meV_per_atom": 34.0, "vibrational_free_energy_meV_per_atom": {"50 K": 33, "100 K": 28, "200 K": 8, "298 K": -23, "600 K": -160, "1000 K": -400}, "vibrational_entropy_J_per_K_mol_atoms": {"50 K": 5.3, "100 K": 13.1, "200 K": 25.6, "298 K": 34.4, "600 K": 51.1, "1000 K": 63.7}, "isochoric_heat_capacity_J_per_K_mol_atoms": {"50 K": 8.1, "100 K": 14.6, "200 K": 21.0, "298 K": 23.0, "600 K": 24.4, "1000 K": 24.8}, "isochoric_specific_heat_at_298_K_J_per_g_K": 0.313, "mean_on_site_force_constant_N_per_m": {"In": 141, "S": 126}, "rms_displacement_along_one_axis_at_298_K_Å": {"In": 0.117, "S": 0.114}, "rms_displacement_along_one_axis_at_0_K_Å": {"In": 0.043, "S": 0.053}, "rms_displacement_by_axis_at_298_K_Å": {"In": {"c": 0.131, "perpendicular to c": 0.11}, "S": {"c": 0.125, "perpendicular to c": 0.108}}}, "measured": ["Measured on InS (Pnnm): heat capacity 49.5 J/(mol K).", "Measured on InS (Pnnm): heat capacity 24.1 J/(K·mol of atoms) (298 K).", "Measured on InS (Pnnm): heat capacity 48.1 J/(mol K) (298 K).", "Measured on InS (Pnnm): highest zone-centre phonon 317.6 cm⁻¹ (single crystal, 300 K, Raman scattering).", "Measured on InS (Pnnm): standard entropy 16.5 cal/(mol K) (298 K).", "Measured on InS (Pnnm): standard entropy 67 J/(mol K) (298.15 K)."], "structure": {"cell": {"a": 3.869, "c": 16.309}, "sites": [["In", "4f", "1/3", "2/3", 0.1645], ["S", "4f", "1/3", "2/3", 0.5928]], "relaxed_in": "r²SCAN+rVV10", "starting_structure": "a guess, made by putting other elements into another crystal's structure, and relaxing or resizing it with learned potentials"}, "ground_state": {"method": "r²SCAN+rVV10", "program": "dft", "energy_above_hull_meV_per_atom": 13, "magnetic_order": "none"}, "notes_on_the_results": {"notes": ["The zone's boundary is listed only where a wave doubles the cell. The softest mode there has 79% of its kinetic energy on In and 21% on S, and moves the atoms mostly perpendicular to c.", "The remaining notes are on the crystal's structure and ground state.", "The crystal lies 13 meV per atom above another structure of this formula, a measured one (COD 1540925) in space group Pnnm."]}, "run_times": {"this_property": ["r²SCAN+rVV10 single point (8 atoms, 128 k-points): 9 s on 4 vCPUs (AMD EPYC).", "r²SCAN+rVV10 single point, 29 runs: from 6 s (8 atoms, 128 k-points) to 35 s (32 atoms, 32 k-points) on 16 vCPUs (AMD EPYC), summing to 9.0 min.", "r²SCAN DFPT permittivity and Born charges with their ground state (8 atoms, 128 k-points, 784-point k-mesh for the density and further k-points of its own for the field's response): 34 s on 16 vCPUs (AMD EPYC).", "phonopy, phonon spectrum and thermal properties from given force constants (8 atoms): 2 s on 4 vCPUs (AMD EPYC).", "phonopy, phonon density of states from given force constants (8 atoms): 2 s on 4 vCPUs (AMD EPYC).", "phonopy, phonon dispersion from given force constants (8 atoms): 2 s on 4 vCPUs (AMD EPYC).", "Together these used 2.6 vCPU-hours."]}}